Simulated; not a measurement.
{"formula": "Y2Pd6B", "space_group": "R-3m", "property": "electric field gradients and quadrupole couplings", "method": {"name": "r²SCAN", "program": "our DFT code", "known_error": "In our tests on 74 crystals, 83 quadrupole couplings of various elements lay typically 10% from the measured ones, and within 25% four times in five, though small ones can be far off."}, "notes": ["The gradients are for atoms at rest. Vzz is the tensor's principal value of largest size. A coupling is the size of eQVzz/h, for the isotope's tabulated quadrupole moment Q (Stone, IAEA, INDC(NDS)-0833, 2021).", "The gradient at Pd is what is left of large parts that cancel. In our repeats of gradients over 0.3 × 10²¹ V/m² that passed our other checks, our DFT code's and VASP's sizes differed by over a quarter at 3 of 36 sites of Pd and 12 of 55 of Pt."], "caution": "Some of these results are doubtful; see the notes after them.", "values": {"sites": {"Y": {"Vzz_1e21_V_per_m2": -1.48, "asymmetry": 0.0}, "Pd": {"Vzz_1e21_V_per_m2": -7.6, "asymmetry": 0.74, "isotope": "105Pd", "quadrupole_coupling_size_MHz": 121, "highest_NQR_line_MHz": 33.5}, "B": {"Vzz_1e21_V_per_m2": -0.46, "asymmetry": 0.0, "Vzz_axis": "along c", "isotope": "11B", "quadrupole_coupling_size_MHz": 0.45, "highest_NQR_line_MHz": 0.225}}}, "structure": {"cell": {"a": 5.794, "c": 15.027}, "sites": [["Y", "6c", 0, 0, 0.2534], ["Pd", "18h", 0.1646, 0.8354, 0.5791], ["B", "3a", 0, 0, 0]], "relaxed_in": "r²SCAN", "starting_structure": "a calculated one from the Alexandria database"}, "ground_state": {"method": "r²SCAN", "program": "our DFT code", "energy_above_hull_meV_per_atom": 0, "magnetic_order": "none"}, "notes_on_the_results": {"notes": ["By Löwdin's projections, B's p orbital along the axis of Vzz holds 0.95 electrons, and the two across it 0.84 each on average. These counts move charge from anions to cations, so they compare only between sites with like neighbours, and to about 0.03 electron. In our tests an imbalance of under 0.2 electron followed the gradient poorly.", "At Y and Pd, a coarser mesh of k-points may change the gradient by up to a quarter, or by 0.04 × 10²¹ V/m² where it is small."]}, "run_times": {"this_property": ["Our DFT code, r²SCAN single point with electric field gradients, 2 runs (9 atoms): 8 s (11×11×11 k-mesh) and 15 s (14×14×14 k-mesh) on 16 vCPUs (AMD EPYC).", "Our DFT code, r²SCAN single point (9 atoms, 9×9×9 k-mesh): 26 s on 4 vCPUs (AMD EPYC).", "Together these used 7.9 vCPU-minutes."]}}